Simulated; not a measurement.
{"formula": "TlNi2Se2", "space_group": "I4/mmm", "property": "electron–phonon coupling and superconductivity", "method": {"name": "An attempt at harmonic phonons and their coupling to the electrons by linear response in r²SCAN, without spin–orbit coupling, and then at the isotropic Eliashberg equations, with an assumed μ* of 0.13, the conventional value (arXiv:cond-mat/9604124), which we take at the phonons' root mean square energy", "program": "dft", "known_error": "In our tests on 39 superconductors it gave 0.3 to 5.5 times the measured transition temperature, and typically 1.3 times, on 20 its λ was typically 1.5 times the value inferred from experiment, and a few metals that hardly superconduct, or don't, got transitions of up to 12 K."}, "notes": ["In our test, V and two compounds of Ni got three to five times their measured transitions, and other crystals that are rich in V, Cr or Ni may too.", "The remaining notes are on the crystal's structure and ground state.", "r²SCAN can give a metal moments that are too large, or that the real one lacks, and can choose the wrong order."], "caution": "Some of these results are doubtful; see the notes after them.", "values": {"electron_phonon_coupling_lambda": null, "superconducting_temperature_K": null}, "structure": {"cell": {"a": 3.721, "c": 14.603}, "sites": [["Tl", "2a", 0, 0, 0], ["Ni", "4d", 0, 0.5, 0.25], ["Se", "4e", 0, 0, 0.3517]], "relaxed_in": "r²SCAN", "starting_structure": "a measured one from the Crystallography Open Database"}, "measured": ["The measured resistivity is 108.1 μΩ cm, along c, at 300 K, by electrical transport measurements, on a single crystal (Wang et al., arXiv:1303.4658, 2013).", "The measured resistivity is 68.69 μΩ cm, in the basal plane, at 300 K, by electrical transport measurements, on a single crystal (Wang et al., arXiv:1303.4658, 2013).", "The measured superconducting critical temperature is 3.7 K, by resistivity, on a single crystal (Wang et al., arXiv:1305.1033, 2013).", "The measured Sommerfeld coefficient is about 40 mJ/K² per mole of formula units, from the heat capacity, on a single crystal (quoted by Wang et al., arXiv:1305.1033, 2013).", "A measured resistivity includes scattering by defects, and in a magnet by spins.", "A measured coefficient includes the enhancement of the electrons' mass by phonons and by spin fluctuations."], "ground_state": {"method": "r²SCAN", "program": "dft", "energy_above_hull_meV_per_atom": 39, "magnetic_order": "antiferromagnetic"}, "notes_on_the_results": {"notes": ["No value is given. The ground state has moments, which a run in PBEsol didn't keep, and this calculation is of the crystal without them.", "The run's numbers follow all the same. They may be far off.", "The DFT code relaxed the crystal again in r²SCAN, where its volume is 0.6% smaller and its cell's proportions change by 13%. Linear response gave its harmonic phonons and their coupling to the electrons, on a mesh that stands for a supercell 12 Å wide. The electrons' smearing of 0.4 eV, with which the phonons were calculated, can hide a weak charge-density wave. For the sums over the Fermi surface, the phonons and their coupling were interpolated onto a much denser mesh.", "Coupling: λ = 1.37, with 0.90 states per eV per atom at r²SCAN's Fermi level. The phonons that couple have a logarithmic mean of 6.3 meV and a root mean square of 9.8 meV, so λ⟨ω²⟩ = 131 meV². That product goes inversely as the mass of the atoms that move, so it weighs light atoms most, and compares the strength of scattering only between crystals of like masses. The highest phonon is 28.3 meV.", "Phonons under 6.5 meV give half of λ. By wavevector, the 38% of the zone that couples most strongly gives half. The three lowest of the 15 branches give 38%. By the atoms that move, Tl gives 0.41, Ni gives 0.45 and Se gives 0.51.", "Transition: the isotropic Eliashberg equations give 7.1 K with an assumed repulsion of μ* = 0.13 at the phonons' root mean square energy, 8.2 K with 0.10 and 6.1 K with 0.16. McMillan's formula gives 6.9 K, and Allen and Dynes's 7.7 K.", "The anisotropic equations, which let the gap vary over the Fermi surface as it can in a clean crystal, and follow the density of states away from the Fermi level, give 7.3 K. At a quarter of that temperature, the middle 90% of the states at the Fermi level have gaps of 1.12 to 1.59 meV, a spread of 35% of their mean.", "The coupling makes the electrons 1 + λ = 2.37 times as heavy, and with that their heat capacity over the temperature is γ = 25.09 mJ/(mol K²) per formula unit. The bands alone give a plasma energy of E = 4.0 eV and a Fermi speed of v = 0.37 × 10⁶ m/s, in the mean over directions. Without defects, the London penetration depth is then ħc√(1 + λ)/E = 77 nm. Mitrović's fit gives a superconducting gap of Δ = 1.29 meV for the isotropic transition, and so a coherence length of ħv/(πΔ(1 + λ)) = 25.1 nm.", "With an eighth of the points on the mesh for the Fermi surface, λ comes out within 1%, and the transition within 0.1 K. The full mesh's density of states is within 3% of the converged one. The phonons' own mesh wasn't refined. The phonons were calculated directly at none of the wavevectors that would double the primitive cell, so an instability there could be missed.", "Its λ is over 1.3, and one so large is often overstated. In our test, three compounds with one got about two to four times the λ that measurements give. Spin fluctuations are left out, and if they are strong here they would lower the transition, or remove it. Spin–orbit coupling is left out, which may matter with Tl.", "The remaining notes are on the crystal's structure and ground state.", "Its cell's c ends 9% longer than in the measured structure from which it began, which is beyond the usual error."]}, "run_times": {"this_property": ["r²SCAN single point (5 atoms, 100 k-points): 7 s on 4 vCPUs (Intel Xeon).", "r²SCAN relaxation, 2 runs (5 atoms, 400 k-points): 7 s (2 steps) and 12 s (8 steps) on 4 vCPUs (AMD EPYC).", "r²SCAN relaxation (5 atoms, 972 k-points, 4 steps): 8 s on 16 vCPUs (AMD EPYC).", "r²SCAN DFPT electron–phonon coupling with its ground state, Boltzmann resistivity and Eliashberg equations (5 atoms, 9×9×9 k-mesh, 3×3×3 q-mesh, 22×22×22 fine k- and q-mesh): 26 min on 60 vCPUs (Intel Xeon).", "Together these used 26 vCPU-hours."]}}